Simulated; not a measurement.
{"formula": "Sb2Se3", "space_group": "Pnma", "property": "relaxed structure and formation energy", "method": {"name": "r²SCAN+rVV10", "program": "dft", "known_error": "On crystals of molecules or chains in our tests, it missed measured formation enthalpies by 0.07 eV per atom and volumes by 3% on average. Its competing phases and elements may have used one too. Put on one zero, their energies agreed within 0.13 meV per atom in nine of ten, but about one magnetic run in fifty ended in another state."}, "notes": ["A learned potential took the relaxation's first steps, and DFT finished it. No distortion of lower symmetry was looked for, except any that an order of spins or orbitals brings, so the crystal may be unstable against one.", "The values with spin–orbit coupling rest on a further run, with no atom moved. All the others leave it out.", "The hull is built from a list of measured and predicted phases of these elements, in the same method. Most of those were relaxed by a learned potential and then loosely by DFT, which in a few left the potential's cell as it was.", "A label such as Sb1 counts that element's sites, in the structure's order.", "The formation energy is relative to rhombohedral Sb and trigonal Se.", "Without spin–orbit coupling, a narrow gap in r²SCAN+rVV10 of a compound of Sb, Te, Hg or Tl can be too wide as well as too narrow."], "structure": {"cell": {"a": 12.011, "b": 3.989, "c": 11.603}, "sites": [["Sb", "4c", 0.0302, 0.25, 0.1709], ["Sb", "4c", 0.3552, 0.25, 0.9615], ["Se", "4c", 0.0531, 0.25, 0.6287], ["Se", "4c", 0.2104, 0.25, 0.306], ["Se", "4c", 0.3721, 0.25, 0.5542]], "relaxed_in": "r²SCAN+rVV10", "before_relaxation": {"source": "a measured one from the Crystallography Open Database", "space_group": "Pnma", "cell": {"a": 11.68, "b": 3.98, "c": 11.58}, "sites": [["Sb", "4c", 0.0305, 0.25, 0.172], ["Sb", "4c", 0.3522, 0.25, 0.9603], ["Se", "4c", 0.0534, 0.25, 0.6268], ["Se", "4c", 0.2132, 0.25, 0.3065], ["Se", "4c", 0.3698, 0.25, 0.5566]]}}, "values": {"formation_energy_eV_per_atom": -0.289, "energy_above_hull_meV_per_atom": 0, "cohesive_energy_eV_per_atom": 3.03, "band_gap_eV": 1.11, "gap_is_direct": false, "least_direct_gap_eV": 1.14, "density_g_per_cm3": 5.74, "volume_Å3_per_atom": 27.8, "magnetic_order": "none", "formation_energy_with_spin_orbit_eV_per_atom": -0.281, "band_gap_with_spin_orbit_eV": 1.03, "least_direct_gap_with_spin_orbit_eV": 1.04, "dimensions_of_bonding": 1, "is_polar": false, "nearest_neighbours_Å": {"Sb–Se": 2.6}, "neighbours": {"Sb1": "6 Se (3 at 2.67 to 2.68 and 3 at 3.22 to 3.23 Å) [SbSe₃ trigonal pyramid; 1 more Se at 3.85 Å]", "Sb2": "5 Se (1 at 2.60, 2 at 2.80 and 2 at 2.99 Å) [SbSe₅ square pyramid; 2 more Se at 3.55 Å]", "Se1": "5 Sb (1 at 2.60, 2 at 2.99 and 2 at 3.22 Å)", "Se2": "3 Sb (1 at 2.67 and 2 at 2.80 Å)", "Se3": "3 Sb (2 at 2.68 and 1 at 3.23 Å, the nearest two 96° apart)"}, "shortest_distances_of_other_pairs_Å": {"Sb–Sb": 3.99}, "lowest_mixture_of_other_formulas": [{"formula": "SbSe2", "space_group": "C2/m", "share_of_atoms": 0.514, "formation_energy_eV_per_atom": -0.242, "structure_is_by_analogy": true}, {"formula": "Sb8Se9", "space_group": "R-3m", "share_of_atoms": 0.486, "formation_energy_eV_per_atom": -0.235, "structure_is_by_analogy": true}], "energy_above_that_mixture_meV_per_atom": -51}, "measured": ["Measured at an unlisted temperature: a = 11.680 Å, b = 3.980 Å and c = 11.580 Å (Zeitschrift für anorganische und allgemeine Chemie 263, 280, 1953; COD 1537807). The relaxed volume is 3.3% larger. In the measured cell, the relaxed fractional coordinates put every atom within 0.04 Å of its measured place.", "The measured enthalpy of formation is −0.265 eV per atom, at 298.15 K, by direct synthesis calorimetry, taken here to be of the form with space group Pnma (Osadchii et al., Thermochimica Acta, 2020).", "The measured least direct gap is 1.17 eV, at room temperature, on a polycrystalline film (quoted by Chen et al., Frontiers of Optoelectronics, 2017).", "The measured binding energy of the exciton is 0.013 eV, for the direct exciton, at a low temperature, by photoreflectance, on a single crystal (Kondrotas et al., ACS Applied Energy Materials, 2022).", "The measured positron lifetime in the perfect crystal is 261 ps, by positron annihilation lifetime spectroscopy, on a single crystal lightly doped with tin (Keeble et al., Nature Communications, 2026).", "The measured bulk modulus is 30 GPa (quoted by Lora da Silva et al., arXiv:2206.01025, 2022).", "The measured melting point is 884 K (quoted by Hobson et al., 2018).", "The measured highest Raman-active phonon that isn't an LO mode is 213 cm⁻¹, at 300 K, by Raman spectroscopy, on a single crystal (Kong et al., arXiv:1411.4533, 2014).", "The measured refractive index is 4.59, for light of 1,550 nm polarised along b, by ellipsometry, on an epitaxial film (Xiao et al., arXiv:2502.03818, 2025). In this crystal's measurements the axes have been renamed where needed, so that they should be the calculated cell's. The papers may name them otherwise.", "The measured refractive index is 4.41, for light of 1,550 nm polarised along c, by ellipsometry, on an epitaxial film (Xiao et al., arXiv:2502.03818, 2025). In this crystal's measurements the axes have been renamed where needed, so that they should be the calculated cell's. The papers may name them otherwise.", "The measured ionisation energy is 5.13 eV, of a cleaved surface, by x-ray photoemission, on a single crystal (Don et al., 2020).", "A measured enthalpy of formation is usually for about 298 K, and from the elements in their standard states. It includes zero-point motion and the heat that the compound and its elements take up from 0 K, which a calculated formation energy leaves out.", "Measured: band gap 1.2 eV (orthorhombic, 0 K, approximate).", "Measured: band gap 1.2 eV (orthorhombic).", "Measured: band gap 1.2 eV (300 K).", "Measured: cohesive energy 2.82 eV per atom (heats of formation).", "Measured: density 5.81 g/cm³ (300 K).", "Measured: density 5.81 g/cm³ (orthorhombic).", "Measured: density 5.81 g/cm³ (orthorhombic, 298 K).", "Measured: formation enthalpy -128 kJ/mol (at 298.15 K, by direct synthesis calorimetry).", "Measured: formation enthalpy -127.9 kJ/mol, or -0.2651 eV/atom (powder, 298.15 K, direct-synthesis block calorimetry).", "Measured: formation enthalpy -127.7 kJ/mol (298 K).", "Measured: smallest direct gap 1.17 eV (orthorhombic, 298 K).", "Measured: volume 27.09 Å³/atom (diffraction).", "Measured: volume 26.92 Å³/atom (diffraction)."], "notes_on_the_results": {"notes": ["Through its 6 Se, Sb1 shares edges with 7 Sb, and corners with 2 Sb (Sb–Se–Sb 174°). Through its 5 Se, Sb2 shares edges with 7 Sb, and corners with 2 Sb (Sb–Se–Sb 174°).", "The strongest bonds, judged by their lengths, form chains, and the shortest contact between those is Sb–Se at 3.23 Å.", "Another structure of this formula, one built by analogy with a form of As₂Se₃, in space group C2/m, lies 16 meV per atom above the crystal.", "No moments survive from a start with parallel spins.", "The band gap is indirect, from a point near k = (0, 0, 0.18) to a point near k = (0, 0, 0.33). At their nearest, the two edges' k-points lie 0.08 Å⁻¹ apart. The least direct gap lies at a point near k = (0, 0, 0.22). Here k is in the reciprocal axes of the conventional cell."]}, "run_times": {"relaxation_and_ground_state": ["r²SCAN+rVV10 single point, 2 runs (20 atoms): 16 s (12 k-points) and 2.4 min (20 k-points, spin-polarised) on 4 vCPUs.", "r²SCAN+rVV10 relaxation (20 atoms, 20 k-points, 9 steps): 46 s on 16 vCPUs (Intel Xeon).", "r²SCAN+rVV10 relaxation (20 atoms, 84 k-points, 6 steps): 5 s on one H100 GPU.", "r²SCAN+rVV10 single point with band energies, 3 runs (20 atoms, 20 k-points): from 31 s (bands at 41 k-points) to 59 s (bands at 37 k-points) on 4 vCPUs, summing to 2.2 min.", "r²SCAN+rVV10+SOC single point with band energies (20 atoms, 12 k-points, bands at 15 k-points): 2.5 min on 4 vCPUs (Intel Xeon Platinum 8375C).", "Together these used 42 vCPU-minutes and 5 s of an H100."]}}